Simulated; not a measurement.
{"material": "amorphous Hf₄₉Si₃₉Zr₁₂ oxide", "family": "amorphous high-κ oxides", "design": {"base": "Hf", "second": "Zr", "second_percent": 12, "third": "Si", "third_percent": 39, "fourth": null, "fourth_percent": 0, "nitrogen": 0}, "nominal_atomic_percent": {"Hf": 16.33, "O": 66.67, "Si": 13.0, "Zr": 4.0}, "method": "One cell of this glass, which learned potentials quenched from the melt and DFT then relaxed. One cell's values scatter about the glass's. Springs kept the hot anions from pairing. So fast a quench leaves more disorder than a real glass has, and the composition may really crystallise or unmix. VASP then calculated the cells in r²SCAN+rVV10 at one k-point, without spin. A cell counts as relaxed if no force is over 0.15 eV/Å. A learned potential proposes how the ions follow a strain or a field, and directions in which it slides are pinned. That can leave one cell's modulus a fifth too high. The moduli are Voigt's averages, an upper bound. Neighbours are counted within 1.32 times the cation's usual distance to its three nearest anions, and their means are over the cations. The mean bond length averages each kind of bond's median. The formation energy is from the elements' crystals and molecules, whose runs had their own cutoff and k-meshes, with no correction. The electrons' responses are plain r²SCAN's. The spectrum is of independent electrons on a finer mesh, with the empty bands raised by HSE06's shift. Tauc's line is fitted where α is 30,000 to 200,000 per cm, and no gap is given where it ends well below the cells' lowest transitions. The index is at 633 nm, from ε∞ in a finite field, with that spectrum's dispersion.", "check_against_measurements": {"summary": "Against measurements on dense films and bulk glasses of oxides and oxynitrides, this method's mean error, and its root-mean-square error in a change, were: density 1% low and 5% (45 cases); Young's modulus 18% low and 21% (29 cases); index 1% high and 3% (34 cases); dielectric constant κ 3% low and 37% (76 cases); Tauc gap 13% low and 23% (31 cases, and 1 with no value). Over amorphous materials of all sorts, they were 1% high and 2% for 50 bond lengths, and 1% high and 13% for 53 coordination numbers. No formation energy or thermal conductivity was compared.", "properties": {"density": {"bar": "met", "least_change_taken_as_resolved": "12%"}, "Young's modulus": {"bar": "missed, with an error in a change of 21% (23% among films), against a bar of 11% and 64% for predicting no change", "least_change_taken_as_resolved": "26%"}, "refractive index": {"bar": "missed, with an error in a change of 4.1% among films, against a bar of 3.5% and 19% for predicting no change", "least_change_taken_as_resolved": "7%"}, "dielectric constant κ": {"bar": "missed, with an error in a change of 37% (45% among films), against a bar of 15% and 90% for predicting no change", "least_change_taken_as_resolved": "57%"}, "Tauc gap": {"bar": "missed, with an error in a change of 23%, against a bar of 9% and 39% for predicting no change", "least_change_taken_as_resolved": "26%"}, "mean bond length": {"bar": "missed, with an error in a change of 2.7% among films, against a bar of 2% and 22% for predicting no change", "least_change_taken_as_resolved": "4%"}, "mean coordination number": {"bar": "missed, with an error in a change of 13% (15% among films), against a bar of 10% and 69% for predicting no change", "least_change_taken_as_resolved": "17%"}}}, "atoms_in_the_cell": {"Hf": 16, "O": 66, "Si": 13, "Zr": 4}, "density_g_per_cm3": 5.878, "youngs_modulus_gpa": 86.116, "mean_coordination": 5.182, "mean_bond_length_angstrom": 1.958, "formation_energy_ev_per_atom": -3.36, "static_dielectric_constant": 11.383, "refractive_index": 1.849, "tauc_gap_ev": 5.562, "bulk_modulus_gpa": 77.122, "shear_modulus_gpa": 32.771, "electronic_dielectric_constant": 3.336, "hse06_gap_between_levels_at_gamma_ev": 5.284, "failures": [], "structure_from_the_learned_potential": {"cubic_cell_side_angstrom": 10.952, "positions_angstrom": {"Hf": [[3.432, 5.185, 8.03], [8.56, 5.45, 10.584], [9.211, 2.826, 8.286], [1.857, 9.675, 6.13], [3.537, 1.941, 1.426], [0.741, 6.898, 6.105], [0.945, 3.68, 6.068], [0.377, 1.43, 0.66], [7.066, 0.144, 5.436], [5.772, 2.874, 6.527], [2.44, 1.261, 4.286], [6.154, 7.276, 6.408], [4.512, 9.014, 0.592], [3.758, 5.449, 0.9], [1.395, 4.833, 3.033], [1.1, 4.39, 10.315]], "O": [[4.725, 6.5, 7.432], [5.703, 2.581, 1.278], [4.534, 0.247, 0.456], [0.193, 8.592, 4.962], [1.676, 5.386, 1.094], [10.676, 3.902, 2.379], [9.905, 4.197, 6.643], [7.498, 2.74, 7.309], [9.746, 10.777, 0.226], [6.676, 8.51, 7.829], [7.765, 6.91, 9.601], [0.638, 0.271, 5.087], [2.065, 2.59, 0.004], [10.691, 2.649, 9.987], [6.054, 8.527, 10.549], [8.113, 3.266, 2.996], [10.836, 9.546, 2.29], [10.479, 5.49, 10.372], [8.969, 0.234, 5.854], [2.266, 1.994, 6.245], [8.757, 1.04, 9.015], [2.023, 5.352, 6.622], [7.717, 3.602, 10.672], [5.502, 10.646, 9.004], [0.133, 8.566, 10.712], [1.735, 3.223, 4.187], [5.266, 4.692, 10.714], [2.858, 5.483, 9.911], [5.53, 5.037, 2.63], [5.641, 2.178, 9.804], [1.305, 8.164, 7.629], [3.314, 3.81, 1.978], [4.992, 9.248, 2.746], [1.097, 10.668, 7.766], [3.925, 7.335, 1.535], [1.845, 1.153, 2.21], [5.153, 6.93, 4.573], [8.349, 9.456, 9.493], [5.4, 0.827, 6.692], [10.086, 2.357, 4.574], [9.845, 7.273, 3.13], [7.164, 10.625, 3.506], [6.625, 1.969, 4.825], [3.644, 9.861, 7.108], [7.131, 0.312, 0.019], [8.646, 4.788, 8.561], [6.237, 9.151, 5.22], [9.972, 6.751, 7.087], [9.908, 1.523, 2.051], [8.775, 8.48, 1.084], [7.278, 7.917, 3.123], [0.445, 5.402, 4.73], [1.205, 0.215, 10.226], [7.584, 5.886, 6.379], [4.489, 3.624, 7.756], [4.21, 1.733, 3.378], [2.857, 10.138, 4.354], [8.173, 5.978, 1.518], [1.51, 3.669, 8.319], [2.593, 7.815, 5.493], [3.215, 5.776, 3.67], [5.246, 4.203, 4.948], [3.444, 1.095, 8.594], [3.107, 8.9, 10.224], [1.529, 7.634, 2.934], [10.698, 1.913, 7.034]], "Si": [[10.304, 1.094, 5.611], [6.407, 9.197, 3.548], [4.771, 5.46, 3.997], [4.435, 0.082, 7.825], [0.124, 8.315, 3.353], [7.166, 8.357, 9.358], [8.986, 5.496, 7.119], [6.143, 3.355, 10.822], [9.665, 2.788, 3.0], [10.143, 9.281, 0.828], [8.471, 10.917, 10.125], [5.696, 0.64, 10.302], [8.494, 7.35, 2.229]], "Zr": [[6.175, 3.091, 3.185], [3.357, 8.071, 3.706], [1.403, 9.261, 9.352], [1.55, 1.553, 8.543]]}}, "structure_relaxed_by_dft": {"cubic_cell_side_angstrom": 10.945, "positions_angstrom": {"Hf": [[3.417, 5.15, 8.023], [8.554, 5.439, 10.57], [9.227, 2.837, 8.313], [1.846, 9.668, 6.131], [3.533, 1.941, 1.421], [0.738, 6.882, 6.096], [0.945, 3.667, 6.05], [0.354, 1.441, 0.691], [7.059, 0.148, 5.442], [5.797, 2.889, 6.521], [2.449, 1.264, 4.283], [6.138, 7.272, 6.396], [4.508, 9.025, 0.594], [3.787, 5.458, 0.906], [1.408, 4.822, 3.017], [1.116, 4.392, 10.327]], "O": [[4.713, 6.467, 7.407], [5.705, 2.588, 1.275], [4.528, 0.254, 0.456], [0.183, 8.59, 4.963], [1.695, 5.407, 1.09], [10.736, 3.787, 2.308], [9.917, 4.2, 6.657], [7.519, 2.733, 7.308], [9.737, 10.776, 0.22], [6.654, 8.502, 7.819], [7.755, 6.909, 9.607], [0.644, 0.274, 5.092], [2.058, 2.586, 0.015], [10.683, 2.663, 9.997], [6.041, 8.533, 10.537], [8.133, 3.285, 2.994], [10.824, 9.547, 2.294], [10.474, 5.486, 10.368], [8.965, 0.244, 5.855], [2.269, 1.988, 6.241], [8.764, 1.038, 8.996], [2.011, 5.342, 6.61], [7.742, 3.567, 10.65], [5.502, 10.639, 8.992], [0.119, 8.557, 10.718], [1.757, 3.218, 4.179], [5.308, 4.709, 10.709], [2.89, 5.457, 9.914], [5.508, 5.038, 2.607], [5.631, 2.182, 9.795], [1.29, 8.159, 7.623], [3.306, 3.811, 1.962], [4.986, 9.267, 2.741], [1.098, 10.662, 7.769], [3.914, 7.35, 1.54], [1.841, 1.156, 2.217], [5.136, 6.937, 4.56], [8.337, 9.453, 9.48], [5.4, 0.839, 6.691], [10.105, 2.375, 4.582], [9.826, 7.271, 3.127], [7.172, 10.623, 3.512], [6.618, 1.967, 4.817], [3.639, 9.865, 7.088], [7.128, 0.322, 0.021], [8.628, 4.793, 8.553], [6.217, 9.148, 5.218], [9.951, 6.76, 7.072], [9.866, 1.439, 2.094], [8.742, 8.493, 1.094], [7.255, 7.906, 3.128], [0.434, 5.378, 4.71], [1.179, 0.229, 10.235], [7.564, 5.871, 6.366], [4.489, 3.601, 7.742], [4.214, 1.737, 3.369], [2.849, 10.118, 4.339], [8.158, 5.966, 1.513], [1.536, 3.671, 8.328], [2.574, 7.804, 5.487], [3.204, 5.757, 3.667], [5.258, 4.209, 4.936], [3.44, 1.09, 8.6], [3.099, 8.925, 10.22], [1.517, 7.619, 2.938], [10.699, 1.916, 7.037]], "Si": [[10.302, 1.098, 5.618], [6.399, 9.201, 3.547], [4.766, 5.461, 3.988], [4.433, 0.087, 7.816], [0.114, 8.312, 3.353], [7.155, 8.353, 9.347], [8.975, 5.495, 7.107], [6.158, 3.352, 10.809], [9.668, 2.748, 2.995], [10.119, 9.282, 0.837], [8.466, 10.915, 10.112], [5.692, 0.641, 10.29], [8.47, 7.344, 2.226]], "Zr": [[6.184, 3.094, 3.179], [3.347, 8.078, 3.701], [1.382, 9.259, 9.356], [1.549, 1.553, 8.555]]}}, "run_times": ["melt and quench on the learned potential PET-MAD-S 1.6 (with VASP's single points, to correct its pressure), 6 runs (99 to 102 atoms): 5,709 to 7,127 s each on 4 vCPUs (AMD EPYC).", "r²SCAN+rVV10 relaxation in VASP, 6 runs (99 to 102 atoms): 304 to 971 s each on 16 vCPUs (AMD EPYC).", "r²SCAN response to a field in VASP, 4 runs (99 to 102 atoms): 1,502 to 1,985 s each on 16 vCPUs (AMD EPYC).", "r²SCAN response to a field in VASP (again, by damped steps, as the Born charges had missed their sum rule) (99 atoms): 3,483 s on 16 vCPUs (AMD EPYC).", "r²SCAN+rVV10 force constants in VASP, 4 runs (99 to 102 atoms): 409 to 1,217 s each on 16 vCPUs (AMD EPYC).", "r²SCAN+rVV10 elastic constants in VASP, 6 runs (99 to 102 atoms): 888 to 1,549 s each on 16 vCPUs (AMD EPYC, Intel Xeon).", "HSE06 levels in VASP, 4 runs (99 to 102 atoms): 180 to 236 s each on 16 vCPUs (AMD EPYC).", "r²SCAN optical spectrum in VASP, 4 runs (99 to 102 atoms): 550 to 723 s each on 16 vCPUs (AMD EPYC, Intel Xeon)."]}